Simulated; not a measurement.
{"formula": "C15H18O5", "space_group": "P2_1", "property": "effective masses", "method": {"name": "r²SCAN+rVV10 without spin–orbit coupling or phonons, as the bare bands' conductivity masses, averaged over each edge's carriers at 300 K", "program": "The DFT code and BoltzTraP2 26.3.1"}, "notes": ["A carrier's mass is the harmonic mean over directions.", "The distance to the next band is the least at one k-point, among the states within 0.1 eV of the edge.", "A density-of-states mass gives the effective density of states at 300 K, and can lie under the conductivity mass where a band isn't parabolic.", "Values are capped at 50 mₑ. A heavier mass is only rough, and the interpolation's noise can make it far too light.", "Coordinates of k are in the reciprocal axes of the conventional cell.", "The remaining notes are on the crystal's structure and ground state.", "In a crystal of molecules, the gap in r²SCAN+rVV10 was typically 35 to 45% narrower than by G₀W₀ in our tests."], "caution": "Some of these results are doubtful; see the notes after them.", "values": {"electron_mass_mₑ": 20, "electron_masses_by_direction_mₑ": {"along b": 12, "at 2° from [101]": 16, "at 25° from the normal to the bc plane": "over 50"}, "electron_density_of_states_mass_mₑ": 12, "effective_density_of_conduction_states_at_300_K_per_cm3": 1e+21, "conduction_bottom_at": "Γ", "distance_to_the_next_conduction_band_eV": 0.0, "hole_mass_mₑ": 22, "hole_masses_by_direction_mₑ": {"at 2° from a": 11, "at 2° from the normal to the ab plane": 43, "along b": 44}, "hole_density_of_states_mass_mₑ": 17, "effective_density_of_valence_states_at_300_K_per_cm3": 1.8e+21, "valence_top_at": "near k = (0.5, 0.33, 0)", "distance_to_the_next_valence_band_eV": 0.0}, "structure": {"cell": {"a": 5.61, "b": 10.47, "c": 11.104, "beta": 89.84}, "sites": [["C", "2a", 0.0477, 0, 0.2024], ["C", "2a", 0.0564, 0.2488, 0.3642], ["C", "2a", 0.0473, 0.9621, 0.6962], ["C", "2a", 0.0801, 0.8549, 0.218], ["C", "2a", 0.0976, 0.3808, 0.3686], ["C", "2a", 0.1265, 0.6961, 0.7065], ["C", "2a", 0.15, 0.5542, 0.7156], ["C", "2a", 0.1853, 0.8266, 0.3411], ["C", "2a", 0.2452, 0.8028, 0.1211], ["C", "2a", 0.2346, 0.9143, 0.766], ["C", "2a", 0.2694, 0.7812, 0.7693], ["C", "2a", 0.3695, 0.2056, 0.5038], ["C", "2a", 0.3894, 0.9928, 0.8351], ["C", "2a", 0.4014, 0.3052, 0.0955], ["C", "2a", 0.4337, 0.4407, 0.098], ["H", "2a", 0.0193, 0.0646, 0.695], ["H", "2a", 0.0872, 0.1025, 0.0576], ["H", "2a", 0.0735, 0.8605, 0.4147], ["H", "2a", 0.1376, 0.5125, 0.6257], ["H", "2a", 0.1706, 0.8203, 0.0322], ["H", "2a", 0.1882, 0.2895, 0.8742], ["H", "2a", 0.2182, 0.0449, 0.2256], ["H", "2a", 0.2416, 0.4189, 0.4224], ["H", "2a", 0.2104, 0.7238, 0.3517], ["H", "2a", 0.2678, 0.7001, 0.1338], ["H", "2a", 0.3211, 0.5274, 0.7543], ["H", "2a", 0.2975, 0.2628, 0.5776], ["H", "2a", 0.3592, 0.8727, 0.3488], ["H", "2a", 0.3134, 0.4956, 0.042], ["H", "2a", 0.4193, 0.8488, 0.1272], ["H", "2a", 0.3603, 0.0953, 0.8335], ["H", "2a", 0.4493, 0.1193, 0.5408], ["H", "2a", 0.5048, 0.2591, 0.4538], ["O", "2a", 0.0086, 0.529, 0.9192], ["O", "2a", 0.1464, 0.2917, 0.7891], ["O", "2a", 0.1851, 0.1618, 0.4259], ["O", "2a", 0.2531, 0.2476, 0.035], ["O", "2a", 0.4516, 0.7308, 0.8356]], "relaxed_in": "r²SCAN+rVV10", "starting_structure": "a measured one from the Crystallography Open Database"}, "ground_state": {"method": "r²SCAN+rVV10", "program": "dft", "energy_above_hull_meV_per_atom": 180, "magnetic_order": "none"}, "notes_on_the_results": {"notes": ["Electrons, whose edge lies at Γ: 12.4 mₑ along b, 16.2 at 2° from [101] and 190 at 25° from the normal to the bc plane, with a harmonic mean of 20.3. Their density-of-states mass, with all bands and valleys, is 11.8 mₑ. At the edge's own wavevector, the next band lies 0.12 eV higher. Among the states within 0.1 eV of the edge, that vertical distance falls to zero.", "HSE06 puts the valence top at zone-boundary point k = (0.5, 0, 0), so the holes' masses may differ from these.", "The remaining notes are on the crystal's structure and ground state.", "Its volume ends 7% smaller than in the measured structure from which it began. The calculation leaves out thermal and zero-point expansion."], "on_the_method": {"known_error": "We have no test on crystals of molecules or on bands as narrow as its electrons' and holes', whose masses depend strongly on the functional, and whose real carriers often hop as small polarons."}}, "run_times": {"this_property": ["r²SCAN+rVV10 single point with band energies, 6 runs (76 atoms, 16 k-points): from 14 s (bands at 2 k-points) to 1.9 min (bands at 320 k-points) on 16 vCPUs (AMD EPYC), summing to 6.0 min.", "BoltzTraP2, band interpolation and Boltzmann transport (76 atoms, 6 bands, 178 irreducible k-points): 4 s on 4 vCPUs (AMD EPYC).", "Together these used 96 vCPU-minutes."]}}